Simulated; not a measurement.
{"material": "amorphous In₄₁Sn₃₀Mg₁₇Ge₁₂ oxide", "family": "amorphous oxide semiconductors", "design": {"base": "In", "second": "Mg", "second_percent": 17, "third": "Sn", "third_percent": 30, "fourth": "Ge", "fourth_percent": 12}, "nominal_atomic_percent": {"Ge": 4.57, "In": 15.62, "Mg": 6.48, "O": 61.9, "Sn": 11.43}, "method": "One cell of this glass, which learned potentials quenched from the melt and DFT then relaxed. One cell's values scatter about the glass's. Springs kept the hot anions from pairing. So fast a quench leaves more disorder than a real glass has, and the composition may really crystallise or unmix. VASP then calculated the cells in r²SCAN+rVV10 at one k-point, without spin. A cell counts as relaxed if no force is over 0.15 eV/Å. A learned potential proposes how the ions follow a strain or a field, and directions in which it slides are pinned. That can leave one cell's modulus a fifth too high. The moduli are Voigt's averages, an upper bound. Neighbours are counted within 1.32 times the cation's usual distance to its three nearest anions, and their means are over the cations. The mean bond length averages each kind of bond's median. The formation energy is from the elements' crystals and molecules, whose runs had their own cutoff and k-meshes, with no correction. The electrons' responses are plain r²SCAN's. The spectrum is of independent electrons on a finer mesh, with the empty bands raised by HSE06's shift. Tauc's line is fitted where α is 30,000 to 200,000 per cm, and no gap is given where it ends well below the cells' lowest transitions. The index is at 633 nm, from ε∞ in a finite field, with that spectrum's dispersion.", "check_against_measurements": {"summary": "Against measurements on dense films and bulk glasses of oxides and oxynitrides, this method's mean error, and its root-mean-square error in a change, were: density 1% low and 5% (45 cases); Young's modulus 18% low and 21% (29 cases); index 1% high and 3% (34 cases); dielectric constant κ 3% low and 37% (76 cases); Tauc gap 13% low and 23% (31 cases, and 1 with no value). Over amorphous materials of all sorts, they were 1% high and 2% for 50 bond lengths, and 1% high and 13% for 53 coordination numbers. No formation energy or thermal conductivity was compared.", "properties": {"density": {"bar": "met", "least_change_taken_as_resolved": "12%"}, "Young's modulus": {"bar": "missed, with an error in a change of 21% (23% among films), against a bar of 11% and 64% for predicting no change", "least_change_taken_as_resolved": "26%"}, "refractive index": {"bar": "missed, with an error in a change of 4.1% among films, against a bar of 3.5% and 19% for predicting no change", "least_change_taken_as_resolved": "7%"}, "dielectric constant κ": {"bar": "missed, with an error in a change of 37% (45% among films), against a bar of 15% and 90% for predicting no change", "least_change_taken_as_resolved": "57%"}, "mean bond length": {"bar": "missed, with an error in a change of 2.7% among films, against a bar of 2% and 22% for predicting no change", "least_change_taken_as_resolved": "4%"}, "mean coordination number": {"bar": "missed, with an error in a change of 13% (15% among films), against a bar of 10% and 69% for predicting no change", "least_change_taken_as_resolved": "17%"}}}, "atoms_in_the_cell": {"Ge": 5, "In": 16, "Mg": 6, "O": 64, "Sn": 12}, "density_g_per_cm3": 6.024, "youngs_modulus_gpa": 104.394, "mean_coordination": 5.462, "mean_bond_length_angstrom": 2.079, "formation_energy_ev_per_atom": -1.879, "bulk_modulus_gpa": 109.002, "shear_modulus_gpa": 38.942, "failures": [], "structure_from_the_learned_potential": {"cubic_cell_side_angstrom": 10.99, "positions_angstrom": {"Ge": [[10.353, 3.601, 1.622], [10.679, 6.62, 8.292], [2.438, 1.795, 10.709], [8.226, 6.805, 1.069], [6.246, 2.185, 5.918]], "In": [[0.104, 7.14, 1.582], [7.368, 2.136, 2.673], [5.176, 4.938, 8.088], [5.549, 4.798, 3.985], [4.317, 0.96, 3.26], [5.442, 8.617, 2.34], [0.736, 5.369, 5.465], [4.9, 7.327, 5.781], [9.372, 1.228, 0.022], [1.942, 8.557, 4.008], [1.343, 1.843, 2.764], [9.642, 2.193, 5.183], [7.825, 7.372, 4.468], [2.444, 5.209, 2.766], [5.702, 4.437, 0.755], [0.449, 2.301, 8.332]], "Mg": [[8.204, 9.319, 10.887], [7.749, 8.099, 7.522], [2.4, 8.327, 7.52], [4.354, 0.562, 7.788], [7.74, 10.846, 8.599], [8.646, 4.775, 3.458]], "O": [[9.736, 8.113, 8.351], [10.085, 10.28, 0.656], [4.309, 4.603, 2.323], [1.772, 3.316, 10.027], [0.87, 3.848, 2.715], [8.778, 6.583, 2.75], [10.806, 0.996, 6.651], [0.102, 2.067, 1.034], [2.682, 2.047, 4.471], [9.393, 3.052, 3.109], [1.192, 0.81, 9.896], [2.201, 6.052, 0.77], [5.602, 1.617, 1.54], [6.084, 0.798, 8.618], [7.885, 1.163, 4.589], [7.457, 5.642, 10.983], [2.823, 1.442, 1.412], [2.617, 1.305, 7.028], [1.277, 8.704, 0.405], [6.575, 8.587, 5.84], [4.721, 8.913, 0.118], [9.76, 10.683, 9.09], [5.726, 0.498, 6.069], [10.242, 5.266, 1.097], [1.011, 3.493, 6.718], [7.573, 0.221, 10.641], [7.424, 5.2, 4.857], [8.723, 6.891, 6.303], [2.616, 4.745, 4.873], [3.996, 9.604, 7.981], [8.496, 9.36, 3.965], [3.398, 8.063, 2.375], [5.62, 2.56, 4.26], [1.056, 6.578, 3.549], [3.922, 1.388, 9.888], [5.707, 10.353, 3.467], [9.531, 2.505, 9.191], [0.72, 6.247, 9.643], [7.138, 8.212, 1.216], [3.027, 8.014, 5.679], [6.549, 3.162, 10.305], [0.799, 6.807, 6.941], [1.062, 9.451, 8.374], [9.68, 5.124, 8.293], [7.098, 8.98, 9.181], [0.739, 9.622, 5.747], [4.913, 2.851, 6.961], [8.582, 0.62, 2.042], [8.815, 3.21, 0.617], [5.656, 7.06, 7.859], [3.238, 7.357, 9.404], [3.097, 4.733, 7.875], [6.963, 4.208, 2.434], [10.977, 0.783, 3.972], [4.982, 5.264, 5.931], [9.49, 7.712, 0.275], [5.79, 7.071, 3.735], [7.217, 4.764, 8.261], [8.417, 10.133, 6.8], [7.822, 2.877, 6.424], [0.155, 8.892, 2.88], [9.878, 4.375, 5.315], [2.646, 10.597, 3.913], [4.445, 5.004, 10.181]], "Sn": [[3.0, 3.342, 6.287], [3.035, 7.867, 0.396], [8.369, 4.93, 6.611], [2.471, 5.271, 9.74], [7.097, 10.363, 5.078], [5.137, 8.517, 9.127], [10.371, 9.872, 7.252], [1.61, 0.451, 5.483], [9.847, 10.345, 2.809], [0.375, 9.932, 10.149], [8.367, 4.092, 9.806], [5.871, 1.297, 10.513]]}}, "structure_relaxed_by_dft": {"cubic_cell_side_angstrom": 10.974, "positions_angstrom": {"Ge": [[10.335, 3.603, 1.61], [10.657, 6.619, 8.295], [2.425, 1.786, 10.708], [8.235, 6.772, 1.064], [6.231, 2.179, 5.917]], "In": [[0.119, 7.134, 1.564], [7.358, 2.135, 2.666], [5.165, 4.929, 8.09], [5.536, 4.793, 3.979], [4.312, 0.951, 3.254], [5.437, 8.602, 2.334], [0.734, 5.379, 5.457], [4.894, 7.313, 5.778], [9.366, 1.223, 0.013], [1.931, 8.546, 4.009], [1.337, 1.873, 2.772], [9.636, 2.19, 5.182], [7.82, 7.364, 4.462], [2.449, 5.231, 2.77], [5.693, 4.416, 0.756], [0.453, 2.294, 8.316]], "Mg": [[8.181, 9.293, 10.873], [7.736, 8.078, 7.515], [2.392, 8.307, 7.506], [4.337, 0.569, 7.773], [7.733, 10.833, 8.579], [8.649, 4.771, 3.464]], "O": [[9.704, 8.109, 8.351], [10.066, 10.257, 0.653], [4.301, 4.596, 2.312], [1.774, 3.317, 10.02], [0.872, 3.873, 2.691], [8.794, 6.58, 2.753], [10.787, 0.988, 6.644], [0.115, 2.065, 1.022], [2.667, 2.054, 4.481], [9.392, 3.045, 3.108], [1.189, 0.799, 9.88], [2.188, 6.056, 0.774], [5.588, 1.623, 1.535], [6.069, 0.784, 8.597], [7.876, 1.167, 4.589], [7.448, 5.626, 10.948], [2.815, 1.416, 1.428], [2.601, 1.305, 7.034], [1.3, 8.72, 0.401], [6.571, 8.567, 5.832], [4.716, 8.93, 0.114], [9.74, 10.673, 9.064], [5.702, 0.488, 6.05], [10.205, 5.271, 1.07], [0.998, 3.492, 6.698], [7.562, 0.213, 10.626], [7.413, 5.197, 4.856], [8.737, 6.883, 6.296], [2.623, 4.754, 4.865], [3.982, 9.591, 7.949], [8.49, 9.35, 3.954], [3.393, 8.04, 2.378], [5.604, 2.559, 4.253], [1.039, 6.574, 3.557], [3.91, 1.377, 9.879], [5.715, 10.338, 3.453], [9.514, 2.496, 9.168], [0.712, 6.243, 9.651], [7.12, 8.165, 1.206], [3.016, 7.978, 5.67], [6.532, 3.151, 10.272], [0.801, 6.806, 6.945], [1.054, 9.43, 8.353], [9.667, 5.114, 8.291], [7.088, 8.974, 9.164], [0.734, 9.599, 5.728], [4.894, 2.835, 6.963], [8.574, 0.624, 2.034], [8.793, 3.198, 0.617], [5.657, 7.047, 7.858], [3.232, 7.349, 9.39], [3.081, 4.723, 7.872], [6.966, 4.214, 2.43], [10.971, 0.78, 3.969], [4.982, 5.246, 5.934], [9.486, 7.707, 0.263], [5.78, 7.052, 3.724], [7.204, 4.755, 8.244], [8.399, 10.119, 6.779], [7.809, 2.871, 6.424], [0.165, 8.885, 2.867], [9.863, 4.371, 5.306], [2.683, 10.568, 3.939], [4.435, 5.007, 10.18]], "Sn": [[2.993, 3.347, 6.277], [3.044, 7.863, 0.396], [8.358, 4.925, 6.604], [2.462, 5.268, 9.733], [7.087, 10.347, 5.068], [5.127, 8.519, 9.106], [10.351, 9.856, 7.232], [1.613, 0.446, 5.481], [9.84, 10.333, 2.797], [0.363, 9.912, 10.123], [8.351, 4.08, 9.79], [5.858, 1.285, 10.493]]}}, "run_times": ["melt and quench on the learned potential PET-MAD-S 1.6 (with VASP's single points, to correct its pressure), 6 runs (100 to 103 atoms): 2,204 to 6,820 s each on 16 vCPUs (AMD EPYC, Intel Xeon).", "r²SCAN+rVV10 relaxation in VASP, 6 runs (100 to 103 atoms): 751 to 5,357 s each on 16 vCPUs (AMD EPYC).", "r²SCAN response to a field in VASP, 4 runs (100 to 103 atoms): 2,058 to 3,199 s each on 16 vCPUs (AMD EPYC).", "r²SCAN+rVV10 force constants in VASP, 4 runs (100 to 103 atoms): 1,298 to 2,197 s each on 16 vCPUs (AMD EPYC).", "r²SCAN+rVV10 elastic constants in VASP, 6 runs (100 to 103 atoms): 2,348 to 3,322 s each on 16 vCPUs (AMD EPYC).", "HSE06 levels in VASP, 4 runs (100 to 103 atoms): 347 to 845 s each on 16 vCPUs (AMD EPYC).", "r²SCAN optical spectrum in VASP, 4 runs (100 to 103 atoms): 1,344 to 2,240 s each on 16 vCPUs (AMD EPYC)."]}